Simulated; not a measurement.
{"series": "H_i in monolayer WS₂", "what_changes": "the biaxial strain", "about": "These values are gathered from the members' own records, and the series may have further members that aren't given here. A pair of members is compared in the methods that have both. The methods disagree on it if two put it in opposite orders, each by more than any stated margin, and it's otherwise too close to tell if one is within that margin. Signs are counted likewise. A percentage is null where the mean size is within the margin. Agreement between methods doesn't show that they're right.", "quantities": [{"quantity": "the neutral defect's formation energy, with every element from its own phase, in eV", "methods_and_checks": ["Plane-wave DFT, of single defects or pairs in free-standing monolayers, in cells of 72 to 252 sites at Γ, with no spin–orbit coupling. Each charge's lowest shape and spin was searched for, and charged cells are corrected to a lone defect. HSE06, r²SCAN+rVV10 and rev-vdW-DF2 are relaxed on their own lattices. The screened hybrid, whose exact exchange follows the sheet's screening, is a single point on HSE06's structure. X_Y is X on a site of Y, v a vacancy, ad an adatom and i an interstitial. The levels missed their lab check, by about 15% of the gap against 12 that were measured on substrates, and ordered those no better than chance. HSE06's type of doping was right in 24 of 26 cases. No formation energy was checked against a measurement."], "members": [{"member": "-2%", "note": "At the charge 0 the same atoms were 0.2 eV lower as another defect, in HSE06, which isn't counted.", "HSE06": 2.22, "r²SCAN+rVV10": 2.08, "rev-vdW-DF2": 2.0}, {"member": "0%", "note": "At the charge 0 the same atoms were 0.1 eV lower as another defect, in HSE06, which isn't counted.", "HSE06": 2.06, "r²SCAN+rVV10": 1.95, "rev-vdW-DF2": 1.91}, {"member": "+2%", "note": "The defect overlaps its images, so this value depends on the cell's size. In r²SCAN+rVV10 it moves by +0.22 eV from Γ to the zone's boundary. In r²SCAN+rVV10 and rev-vdW-DF2 a carrier spreads over the cell, unlike in HSE06.", "HSE06": 1.86, "r²SCAN+rVV10": 1.7, "rev-vdW-DF2": 1.69}, {"member": "+4%", "note": "A carrier spreads over the cell, so this value depends on the cell's size. In r²SCAN+rVV10 it moves by +0.29 eV from Γ to the zone's boundary.", "HSE06": 1.58, "r²SCAN+rVV10": 1.42, "rev-vdW-DF2": 1.42}], "agreement": {"margin": 0.1, "all methods": {"on_each_member's_sign": {"agree": 4, "disagree": 0}, "on_each_pair's_order": {"agree": 5, "disagree": 0, "too_close_to_tell": 1}}, "r²SCAN+rVV10 against HSE06": {"on_each_member's_sign": {"agree": 4, "disagree": 0}, "on_each_pair's_order": {"agree": 6, "disagree": 0}, "mean_difference": -0.143, "mean_absolute_difference_as_percent_of_the_mean_size": 7.4, "mean_absolute_difference_in_changes_between_members_as_percent_of_their_mean_size": 8.0}, "rev-vdW-DF2 against HSE06": {"on_each_member's_sign": {"agree": 4, "disagree": 0}, "on_each_pair's_order": {"agree": 5, "disagree": 0, "too_close_to_tell": 1}, "mean_difference": -0.175, "mean_absolute_difference_as_percent_of_the_mean_size": 9.1, "mean_absolute_difference_in_changes_between_members_as_percent_of_their_mean_size": 10.4}}}, {"quantity": "the (+1/0) level, in eV above the middle of each method's own gap", "methods_and_checks": ["Plane-wave DFT, of single defects or pairs in free-standing monolayers, in cells of 72 to 252 sites at Γ, with no spin–orbit coupling. Each charge's lowest shape and spin was searched for, and charged cells are corrected to a lone defect. HSE06, r²SCAN+rVV10 and rev-vdW-DF2 are relaxed on their own lattices. The screened hybrid, whose exact exchange follows the sheet's screening, is a single point on HSE06's structure. X_Y is X on a site of Y, v a vacancy, ad an adatom and i an interstitial. The levels missed their lab check, by about 15% of the gap against 12 that were measured on substrates, and ordered those no better than chance. HSE06's type of doping was right in 24 of 26 cases. No formation energy was checked against a measurement."], "members": [{"member": "-2%", "note": "HSE06's gap is 2.55 eV. At the charge 0 the same atoms were 0.2 eV lower as another defect, in HSE06, which isn't counted.", "HSE06": 0.38, "screened hybrid": 0.37, "r²SCAN+rVV10": 0.34, "rev-vdW-DF2": 0.29}, {"member": "0%", "note": "HSE06's gap is 2.36 eV. At the charge 0 the same atoms were 0.1 eV lower as another defect, in HSE06, which isn't counted.", "HSE06": 0.4, "screened hybrid": 0.41, "r²SCAN+rVV10": 0.37, "rev-vdW-DF2": 0.32}, {"member": "+2%", "note": "HSE06's gap is 1.87 eV. The defect overlaps its images, so this value depends on the cell's size. In r²SCAN+rVV10 it moves by +0.21 eV from Γ to the zone's boundary. In r²SCAN+rVV10, rev-vdW-DF2 and r²SCAN+rVV10 with spin–orbit coupling a carrier spreads over the cell, unlike in HSE06.", "HSE06": 0.36, "screened hybrid": 0.36, "r²SCAN+rVV10": 0.24, "rev-vdW-DF2": 0.24}, {"member": "+4%", "note": "HSE06's gap is 1.38 eV. A carrier spreads over the cell, so this is a shallow, band-like level whose depth is mostly set by the cell's size, above all in the screened hybrid. In r²SCAN+rVV10 it moves by +0.28 eV from Γ to the zone's boundary.", "HSE06": 0.18, "screened hybrid": 0.17, "r²SCAN+rVV10": 0.05, "rev-vdW-DF2": 0.06}], "agreement": {"margin": 0.1, "all methods": {"on_each_member's_sign": {"agree": 3, "disagree": 0, "too_close_to_tell": 1}, "on_each_pair's_order": {"agree": 3, "disagree": 0, "too_close_to_tell": 3}}, "screened hybrid against HSE06": {"on_each_member's_sign": {"agree": 4, "disagree": 0}, "on_each_pair's_order": {"agree": 3, "disagree": 0, "too_close_to_tell": 3}, "mean_difference": -0.0025, "mean_absolute_difference_as_percent_of_the_mean_size": 2.3, "mean_absolute_difference_in_changes_between_members_as_percent_of_their_mean_size": 10.3}, "r²SCAN+rVV10 against HSE06": {"on_each_member's_sign": {"agree": 3, "disagree": 0, "too_close_to_tell": 1}, "on_each_pair's_order": {"agree": 3, "disagree": 0, "too_close_to_tell": 3}, "mean_difference": -0.08, "mean_absolute_difference_as_percent_of_the_mean_size": 24.2, "mean_absolute_difference_in_changes_between_members_as_percent_of_their_mean_size": 55.9}, "rev-vdW-DF2 against HSE06": {"on_each_member's_sign": {"agree": 3, "disagree": 0, "too_close_to_tell": 1}, "on_each_pair's_order": {"agree": 3, "disagree": 0, "too_close_to_tell": 3}, "mean_difference": -0.103, "mean_absolute_difference_as_percent_of_the_mean_size": 31.1, "mean_absolute_difference_in_changes_between_members_as_percent_of_their_mean_size": 22.1}}}, {"quantity": "the (0/-1) level, in eV above the middle of each method's own gap", "methods_and_checks": ["Plane-wave DFT, of single defects or pairs in free-standing monolayers, in cells of 72 to 252 sites at Γ, with no spin–orbit coupling. Each charge's lowest shape and spin was searched for, and charged cells are corrected to a lone defect. HSE06, r²SCAN+rVV10 and rev-vdW-DF2 are relaxed on their own lattices. The screened hybrid, whose exact exchange follows the sheet's screening, is a single point on HSE06's structure. X_Y is X on a site of Y, v a vacancy, ad an adatom and i an interstitial. The levels missed their lab check, by about 15% of the gap against 12 that were measured on substrates, and ordered those no better than chance. HSE06's type of doping was right in 24 of 26 cases. No formation energy was checked against a measurement."], "members": [{"member": "-2%", "note": "HSE06's gap is 2.55 eV. At the charge -1, r²SCAN+rVV10 has another shape or spin than HSE06, and rev-vdW-DF2 starts from that. At the charge 0 the same atoms were 0.2 eV lower as another defect, in HSE06, which isn't counted.", "HSE06": 1.36, "screened hybrid": 1.34, "r²SCAN+rVV10": 1.22, "rev-vdW-DF2": 1.14}, {"member": "0%", "note": "HSE06's gap is 2.36 eV. The defect overlaps its images, so this value depends on the cell's size. In r²SCAN+rVV10 it moves by +0.18 eV from Γ to the zone's boundary. At the charge 0 the same atoms were 0.1 eV lower as another defect, in HSE06, which isn't counted.", "HSE06": 1.38, "screened hybrid": 1.35, "r²SCAN+rVV10": 1.23, "rev-vdW-DF2": 1.17}, {"member": "+2%", "note": "No such level was found in or near the gap."}, {"member": "+4%", "note": "No such level was found in or near the gap."}], "agreement": {"margin": 0.1, "all methods": {"on_each_member's_sign": {"agree": 2, "disagree": 0}, "on_each_pair's_order": {"agree": 0, "disagree": 0, "too_close_to_tell": 1}}, "screened hybrid against HSE06": {"on_each_member's_sign": {"agree": 2, "disagree": 0}, "on_each_pair's_order": {"agree": 0, "disagree": 0, "too_close_to_tell": 1}, "mean_difference": -0.025, "mean_absolute_difference_as_percent_of_the_mean_size": 1.8, "mean_absolute_difference_in_changes_between_members_as_percent_of_their_mean_size": null}, "r²SCAN+rVV10 against HSE06": {"on_each_member's_sign": {"agree": 2, "disagree": 0}, "on_each_pair's_order": {"agree": 0, "disagree": 0, "too_close_to_tell": 1}, "mean_difference": -0.145, "mean_absolute_difference_as_percent_of_the_mean_size": 10.6, "mean_absolute_difference_in_changes_between_members_as_percent_of_their_mean_size": null}, "rev-vdW-DF2 against HSE06": {"on_each_member's_sign": {"agree": 2, "disagree": 0}, "on_each_pair's_order": {"agree": 0, "disagree": 0, "too_close_to_tell": 1}, "mean_difference": -0.215, "mean_absolute_difference_as_percent_of_the_mean_size": 15.7, "mean_absolute_difference_in_changes_between_members_as_percent_of_their_mean_size": null}}}]}